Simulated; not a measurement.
{"formula": "Ag2MnAsS4", "space_group": "I-4", "property": "electric field gradients and quadrupole couplings", "method": {"name": "r²SCAN", "program": "dft", "known_error": "In our tests on 74 crystals, none a known magnet or with a U, 83 quadrupole couplings lay typically 10% from the measured ones, but small ones can be far off, and in four salts with nearly degenerate d orbitals Fe's Mössbauer splittings were mostly 1.6 to 3 times too large."}, "notes": ["The gradients are for atoms at rest. Vzz is the tensor's principal value of largest size. A coupling is the size of eQVzz/h, for the isotope's tabulated quadrupole moment Q (Stone, IAEA, INDC(NDS)-0833, 2021). A site's number counts its element's sites in the structure's order.", "The gradients are those of the magnetic state, whose order, uneven filling of the orbitals or slight distortion can give a site a gradient or an asymmetry that the structure's symmetry forbids. Where it makes a site's atoms differ, the largest is given. An NQR line leaves out the hyperfine field of that order, which would split it.", "The remaining notes are on the crystal's structure and ground state.", "r²SCAN can give a metal moments that are too large, or that the real one lacks, and can choose the wrong order."], "caution": "Some of these results are doubtful; see the notes after them.", "values": {"sites": {"Ag1": {"Vzz_1e21_V_per_m2": 1.22, "asymmetry": 0.0}, "Ag2": {"Vzz_1e21_V_per_m2": 6.11, "asymmetry": 0.0}, "Mn": {"Vzz_1e21_V_per_m2": -0.34, "asymmetry": 0.0, "isotope": "55Mn", "quadrupole_coupling_size_MHz": 2.73, "highest_NQR_line_MHz": 0.82}, "As": {"Vzz_1e21_V_per_m2": -0.38, "asymmetry": 0.0, "Vzz_axis": "along c", "isotope": "75As", "quadrupole_coupling_size_MHz": 2.82, "highest_NQR_line_MHz": 1.41}, "S": {"Vzz_1e21_V_per_m2": 14.2, "asymmetry": 0.02, "isotope": "33S", "quadrupole_coupling_size_MHz": 23.8, "highest_NQR_line_MHz": 11.9}}}, "structure": {"cell": {"a": 5.769, "c": 10.862}, "sites": [["Ag", "2a", 0, 0, 0], ["Ag", "2c", 0, 0.5, 0.25], ["Mn", "2b", 0, 0, 0.5], ["As", "2d", 0, 0.5, 0.75], ["S", "8g", 0.2209, 0.2527, 0.625]], "relaxed_in": "r²SCAN", "starting_structure": "a calculated one from the Alexandria database"}, "ground_state": {"method": "r²SCAN", "program": "dft", "energy_above_hull_meV_per_atom": 89, "magnetic_order": "ferromagnetic"}, "notes_on_the_results": {"notes": ["By Löwdin's projections, As's p orbital along the axis of Vzz holds 0.87 electrons, and the two across it 0.86 each on average. These counts move charge from anions to cations, so they compare only between sites with like neighbours, and to about 0.03 electron. In our tests an imbalance of under 0.2 electron followed the gradient poorly.", "At Ag1, Ag2, Mn and S, a coarser mesh of k-points may change the gradient by up to a quarter, or by 0.04 × 10²¹ V/m² where it is small.", "The remaining notes are on the crystal's structure and ground state.", "The Mn ions lie on a symmetry axis and, by a rough count from the net moment, may have their d level partly filled, and no run started from a Jahn–Teller distortion that alternates from ion to ion. So r²SCAN could have missed a gap that needs such a distortion, or an order of the orbitals or charges.", "The ground state's bands, in r²SCAN, touch or overlap only slightly, and that functional can close a real gap."]}, "run_times": {"this_property": ["r²SCAN single point with electric field gradients, 2 runs (8 atoms, spin-polarised): 47 s (1,024 k-points) and 1.8 min (2,304 k-points) on 16 vCPUs (AMD EPYC).", "r²SCAN single point (8 atoms, 1,024 k-points, spin-polarised): 61 s on 16 vCPUs (AMD EPYC).", "Together these used 58 vCPU-minutes."]}}